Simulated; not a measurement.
{"formula": "Ge7Si9", "space_group": "P1", "property": "refractive index and optical absorption", "method": {"name": "r²SCAN by independent particles, moved to HSE06's gap, without excitons, local fields, phonons or spin–orbit coupling", "program": "dft", "known_error": "In our tests on 54 crystals with direct gaps over 1.2 eV, it missed the refractive index measured below the gap by 3% on average, while Abbe numbers were about a quarter too high, and absorption near the edge was often only half the measured."}, "notes": ["The onsets share the error of HSE06's gap. In our tests on 150 semiconductors to which it gave 1 to 4 eV, HSE06 missed the measured gap by 0.3 eV on average, and was up to about 1 eV too narrow in ionic ones."], "caution": "Some of these results are doubtful; see the notes after them.", "values": {"refractive_index_at_long_wavelengths": 3.5, "electronic_permittivity": 12.2, "refractive_index_at_589_nm": 4.1, "refractive_index_at_589_nm_by_polarisation": {"at 39° from b": 4.1, "at 26° from c": 4.11, "at 17° from a": 4.11}, "birefringence_at_long_wavelengths": 0.005, "birefringence_at_589_nm": 0.013, "abbe_number": null, "onset_of_direct_absorption_at_1_per_μm_eV": 2.27, "onset_above_band_gap_eV": 1.22, "onset_of_direct_absorption_at_10_per_μm_eV": 2.71, "direct_absorption_at_589_nm_per_μm": 0.6, "efficiency_of_an_ideal_solar_cell_0.5_μm_thick_by_direct_absorption_percent": 10.4}, "structure": {"cell": {"a": 7.83, "b": 9.585, "c": 9.587, "alpha": 109.47, "beta": 90, "gamma": 90.01}, "sites": [["Ge", "1a", 0, 0, 0], ["Ge", "1a", 0, 0.4953, 0.4963], ["Ge", "1a", 0.2442, 0.8694, 0.6216], ["Ge", "1a", 0.2469, 0.622, 0.8729], ["Ge", "1a", 0.2491, 0.123, 0.6189], ["Ge", "1a", 0.4948, 0.2485, 0.9973], ["Ge", "1a", 0.4947, 0.739, 0.4906], ["Ge", "1a", 0.7432, 0.1229, 0.6226], ["Ge", "1a", 0.7436, 0.37, 0.3686], ["Ge", "1a", 0.7436, 0.8731, 0.8743], ["Ge", "1a", 0.7452, 0.1146, 0.3655], ["Ge", "1a", 0.7452, 0.618, 0.8718], ["Ge", "1a", 0.7479, 0.8673, 0.6185], ["Ge", "1a", 0.9973, 0.2507, 0.7508], ["Si", "1a", 0.0002, 0.9923, 0.2475], ["Si", "1a", 0.2445, 0.3745, 0.1251], ["Si", "1a", 0.2456, 0.6203, 0.1237], ["Si", "1a", 0.2468, 0.1185, 0.3669], ["Si", "1a", 0.2484, 0.3664, 0.3689], ["Si", "1a", 0.2484, 0.8731, 0.8729], ["Si", "1a", 0.4918, 0.991, 0.2424], ["Si", "1a", 0.4925, 0.4902, 0.4957], ["Si", "1a", 0.4924, 0.9968, 0.9976], ["Si", "1a", 0.495, 0.2493, 0.7468], ["Si", "1a", 0.4951, 0.4937, 0.7437], ["Si", "1a", 0.495, 0.7433, 0.2414], ["Si", "1a", 0.7465, 0.6215, 0.1236], ["Si", "1a", 0.7477, 0.3743, 0.1206], ["Si", "1a", 0.9972, 0.2521, 0.0023], ["Si", "1a", 0.997, 0.4986, 0.7472], ["Si", "1a", 0.9974, 0.7444, 0.4921], ["Si", "1a", 0.9972, 0.7447, 0.2454]], "relaxed_in": "r²SCAN", "starting_structure": "a calculated one from the Open Quantum Materials Database"}, "ground_state": {"method": "r²SCAN", "program": "dft", "energy_above_hull_meV_per_atom": 9, "magnetic_order": "none"}, "notes_on_the_results": {"notes": ["Every transition is moved up by 0.33 eV, which makes the least direct gap 1.10 eV, as in HSE06. The band gap in HSE06 is 1.05 eV, and without phonons nothing is absorbed between the two.", "The transition across r²SCAN's least direct gap, at Γ, is weak: its Kane energy 2|p|²/m is 0.04 eV, as a mean over polarisations. That is summed over the 3 transitions within about 0.03 eV of the lowest. The first transition at that point whose mean Kane energy is 1 eV or more lies 1.31 eV higher.", "Direct absorption that is under 1 per μm, but can still matter in a thick piece, begins at the least direct gap of 1.10 eV.", "Some polarisation reaches 1 per μm at 2.14 eV, and at 2.40 eV all of them do, a spread of 0.26 eV. The first polarisation lies at 5° from a and the last nearly perpendicular to the ac plane, 89° apart.", "Up to 8 eV, the mean ε₂, smoothed, has a peak of 39 at 4.4 eV.", "Light of 589 nm lies above the direct gap, so the index there is the real part of a complex one, which we haven't tested and which can change fast with the wavelength. The mean index rises by 0.7443 from 656 to 486 nm, for an Abbe number of 4.2, which doesn't count, since the crystal absorbs at or near those wavelengths.", "Sunlight (AM1.5G) offers 45.5 mA/cm² above the band gap of 1.05 eV, of which a film 500 nm thick on a mirror, with no reflection at its front, absorbs 15.4. With only the radiative loss of a perfect absorber with that gap, a film's efficiency would be 10.4%.", "Spin–orbit coupling, which is left out, narrows the band gap by 0.05 eV, and may move the onsets by as much.", "The remaining notes are on the crystal's structure and ground state.", "At its size, the gap in r²SCAN is typically 20 to 40% too narrow, by our tests, and can be under half the real one."]}, "run_times": {"this_property": ["HSE06 single point with band energies (32 atoms, 18 k-points, bands at 8 k-points): 96 s on 32 vCPUs (AMD EPYC).", "r²SCAN single point with independent-particle optics, 2 runs (32 atoms, 48 k-points): 50 s (1 k-point for the optics, 45 empty bands) and 83 min (128 empty bands) on 16 vCPUs (AMD EPYC).", "Together these used 23 vCPU-hours."]}}